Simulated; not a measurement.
{"formula": "YMgIr4", "space_group": "F-43m", "property": "Mössbauer parameters", "of": {"nucleus": "193Ir"}, "method": {"name": "r²SCAN", "program": "dft", "known_error": "These runs use's own PAW data, which differ from the ground state's."}, "notes": ["Spin–orbit coupling is left out, which can move the gradients at and beside Ir. In our tests it moved some heavy elements' by next to nothing, and Bi's in Bi₂Se₃ by over half."], "structure": {"cell": {"a": 7.435}, "sites": [["Y", "4a", 0, 0, 0], ["Mg", "4c", 0.25, 0.25, 0.25], ["Ir", "16e", 0.6246, 0.6246, 0.6246]], "relaxed_in": "r²SCAN", "starting_structure": "a calculated one from the Alexandria database"}, "values": {"sites": {"Ir": {"isomer_shift_mm_per_s": 1.04, "quadrupole_splitting_mm_per_s": -3.11, "Vzz_1e21_V_per_m2": -20.2, "asymmetry": 0, "Vzz_axis": "along ⟨111⟩"}}}, "ground_state": {"method": "r²SCAN", "program": "dft", "energy_above_hull_meV_per_atom": 16, "magnetic_order": "none"}, "notes_on_the_results": {"notes": ["The parameters are for atoms at rest. Velocities are for the γ ray of 73 keV. The splitting has the sign of eQVzz, for the ground level's tabulated quadrupole moment Q of +751 mb (Stone, IAEA, INDC(NDS)-0833, 2021).", "By Löwdin's projections in the DFT code, Ir's d orbitals hold 8.06 electrons, and dxy + dx²−y² − (dxz + dyz)/2 − dz² is +0.34, with z along the axis of Vzz. These counts move charge from anions to cations, so they compare only between sites with like neighbours, and to about 0.03 electron. A positive imbalance makes Vzz more positive, but uneven p orbitals, which aren't counted, often outweigh it.", "The isomer shift is against Ir metal, from the density at the nucleus by a straight line that is fitted to the measured shifts of 7 sites. So few sites make the known error itself unsure, and five of them are complex ions, which we calculated in salts of our own choice."]}, "run_times": {"this_property": ["r²SCAN single point with electric field gradients (6 atoms, 16×16×16 k-mesh): 24 s on 4 vCPUs (Intel Xeon).", "r²SCAN single point with electric field gradients on a coarser k-mesh as a check (6 atoms, 12×12×12 k-mesh): 27 s on 4 vCPUs (Intel Xeon).", "r²SCAN single point (6 atoms, 1,024 k-points): 11 s on 4 vCPUs (AMD EPYC).", "Together these used 4.1 vCPU-minutes."]}}